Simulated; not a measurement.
{"formula": "SrMg2", "space_group": "P6_3/mmc", "property": "surface energy and work function", "of": {"face": "(1 0 -1 1)", "terminations": ["Mg, with Mg at 0.40 Å and Mg at 0.81 Å beneath it as cut", "Sr, with Sr at 0.82 Å and 2 Mg at 1.53 Å beneath it as cut"]}, "method": {"name": "r²SCAN on a slab", "program": "dft", "known_error": "In our r²SCAN tests, work functions were 0.2 eV too low on average and up to 0.7 (37 faces of 16 crystals), and five elements' mean surface energies within 21% of measurement; compounds' are untested."}, "notes": ["The surface stress is rough: in our test on one face of a metal, it went from 0.8 to 1.9 N/m with the mesh and the thickness.", "The slab's two sides differ, so its energy and stress are their means, and any pair of numbers is in the order of the terminations.", "The slab is bare and stoichiometric. A learned potential (PET-OMat) chose its cut and starting positions, from which r²SCAN relaxed it, with its middle held. A reconstruction may have been missed, and no other thickness was tried."], "structure": {"cell": {"a": 6.463, "c": 10.423}, "sites": [["Sr", "4f", "1/3", "2/3", 0.0604], ["Mg", "2a", 0, 0, 0], ["Mg", "6h", 0.8341, 0.6682, 0.25]], "relaxed_in": "r²SCAN", "starting_structure": "a calculated one from the Materials Project", "slab": {"atoms": 36, "thickness_A": 14.8, "surface_cell": {"a": 6.46, "b": 12.26, "gamma": 74.7}}}, "values": {"mean_surface_energy_J_per_m2": 0.69, "work_function_eV": [3.05, 2.36], "mean_tensile_surface_stress_averaged_over_directions_N_per_m": 0.3, "outer_atoms_move_out_from_slab_middle_A": [{"Mg": -0.29}, {"Sr": -0.13}]}, "ground_state": {"method": "r²SCAN", "program": "dft", "energy_above_hull_meV_per_atom": 0, "magnetic_order": "none"}, "notes_on_the_results": {"notes": ["The cut breaks 24.9 Sr–Mg (3.74 to 3.79 Å), 9.2 Mg–Mg (3.20 to 3.25 Å) and 6.5 Sr–Sr (3.94 to 3.95 Å) bonds per nm², for the two new faces together.", "Another cut of this face gives 0.68 J/m².", "Another cut of this face gives 0.68 J/m², as the mean of its two sides."]}, "run_times": {"this_property": ["The learned potential PET-OMat, first guess at the structure, which DFT may not use (12 atoms): 10 s on 4 vCPUs (AMD EPYC).", "The learned potential PET-OMat, screening and relaxations of candidate slabs, 3 runs (at most 112 atoms): from 30 s (1 face) to 3.7 min (12 faces) on 16 vCPUs (AMD EPYC), summing to 5.3 min.", "r²SCAN relaxation in a fixed cell, 7 runs (cell with vacuum, 4 steps): from 12 s (12 atoms, 36 k-points) to 99 s (36 atoms, 18 k-points) on 16 vCPUs, summing to 6.2 min.", "r²SCAN single point, 10 runs: from 18 s (12 atoms, 567 k-points) to 2.7 min (72 atoms, 25 k-points, cell with vacuum) on 16 vCPUs, summing to 9.7 min.", "r²SCAN single point, 2 runs (12 atoms, 81 k-points, cell with vacuum): 38 to 43 s each on 4 vCPUs (Intel Xeon).", "Together these used 5.7 vCPU-hours.", "These runs were for 7 cuts of its faces together."]}}